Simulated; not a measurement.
{"formula": "Sc2CoPd", "space_group": "P4/mmm", "property": "electric field gradients and quadrupole couplings", "method": {"name": "r²SCAN", "program": "our DFT code", "known_error": "In our tests on 74 crystals, none a known magnet or with a U, 83 quadrupole couplings lay typically 10% from the measured ones, but small ones can be far off, and in four salts with nearly degenerate d orbitals Fe's Mössbauer splittings were mostly 1.6 to 3 times too large."}, "notes": ["The gradients are for atoms at rest. Vzz is the tensor's principal value of largest size. A coupling is the size of eQVzz/h, for the isotope's tabulated quadrupole moment Q (Stone, IAEA, INDC(NDS)-0833, 2021).", "The gradient at Pd is what is left of large parts that cancel. In our repeats of gradients over 0.3 × 10²¹ V/m² that passed our other checks, our DFT code's and VASP's sizes differed by over a quarter at 3 of 36 sites of Pd and 12 of 55 of Pt.", "The gradients are those of the magnetic state, whose order, uneven filling of the orbitals or slight distortion can give a site a gradient or an asymmetry that the structure's symmetry forbids. Where it makes a site's atoms differ, the largest is given. An NQR line leaves out the hyperfine field of that order, which would split it.", "The remaining notes are on the crystal's structure and ground state.", "r²SCAN puts the magnetic metals Cr, Fe and Co too low in energy beside many of their compounds, so one that has been made can seem unstable, most of all where that element is among its competing phases.", "r²SCAN can give a metal moments that are too large, or that the real one lacks, and can choose the wrong order."], "caution": "Some of these results are doubtful; see the notes after them.", "values": {"sites": {"Sc": {"Vzz_1e21_V_per_m2": -0.34, "asymmetry": 0.24, "Vzz_axis": "along c", "isotope": "45Sc", "quadrupole_coupling_size_MHz": 1.83, "highest_NQR_line_MHz": 0.391}, "Co": {"Vzz_1e21_V_per_m2": -1.45, "asymmetry": 0.0, "isotope": "59Co", "quadrupole_coupling_size_MHz": 14.7, "highest_NQR_line_MHz": 3.16}, "Pd": {"Vzz_1e21_V_per_m2": 4.19, "asymmetry": 0.0, "isotope": "105Pd", "quadrupole_coupling_size_MHz": 66.8, "highest_NQR_line_MHz": 20.0}}}, "structure": {"cell": {"a": 4.542, "c": 3.274}, "sites": [["Sc", "2e", 0, 0.5, 0.5], ["Co", "1a", 0, 0, 0], ["Pd", "1c", 0.5, 0.5, 0]], "relaxed_in": "r²SCAN", "starting_structure": "a calculated one from the Alexandria database"}, "ground_state": {"method": "r²SCAN", "program": "our DFT code", "energy_above_hull_meV_per_atom": 31, "magnetic_order": "antiferromagnetic"}, "notes_on_the_results": {"notes": ["At Sc, a coarser mesh of k-points changes the gradient by 11%.", "At Co and Pd, a coarser mesh of k-points may change the gradient by up to a quarter, or by 0.04 × 10²¹ V/m² where it is small.", "The remaining notes are on the crystal's structure and ground state.", "The crystal lies 31 meV per atom above another structure of this formula, one from Alexandria in space group P4/mmm too but with its atoms arranged differently."]}, "run_times": {"this_property": ["Our DFT code, r²SCAN single point with electric field gradients, 2 runs (8 atoms, spin-polarised): 23 s (1,300 k-points) and 54 s (2,754 k-points) on 16 vCPUs (Intel Xeon)."]}}